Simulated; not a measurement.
{"material": "amorphous SiO₂/largely crystalline HfO₂ with an oxide layer of 75% Ti and 25% Sn", "family": "dipole layers between amorphous silica and largely crystalline hafnia", "design": {"dopant": "Sn", "codopant": "Ti", "share": 75}, "added_cations_1e14_per_cm2": {"Sn": 1.81, "Ti": 5.44}, "method": "Learned potentials made this structure. NEP89 quenched the two films, and PET-MAD relaxed them, and then, with every mass set to 25 u, melted the middle of the stack at 5000 K, held it at 3200 K for 4.5 ps, cooled it to 1400 K in 9 ps and then to 100 K, and relaxed it. r²SCAN at 500 eV (PAW, Γ point, dipole correction) then relaxed it for up to 12 steps, towards 0.12 eV/Å. Atoms tagged 0 stayed where the potentials put them, and those tagged 2 moved as one body. The undoped stacks' and crystalline oxides' values were calculated beforehand in the DFT code, with the same PAW files. A threshold shift is the vacuum step of a blank, which is the same stack with a layer of HfO₂, less this stack's.", "check_against_measurements": "This method missed its check: for six elements, differences between mean shifts were 0.32 V off, where 0.25 was allowed and predicting no change gives 0.44. That supports a large change's direction, and not its size. The other quantities are unchecked. No measured shift was compared for Sn. Measured with Ti alone, in other stacks: about +0.25 V for 1 nm of its oxide (Maeng et al., Applied Physics Letters 96, 082905, 2010).", "limits": "There is no silicon channel, gate metal or fixed charge, and the layer was put at the interface by hand. The potentials have no explicit long-range electrostatics. PET-MAD's energies favour large dipoles more than r²SCAN's do, so it probably exaggerates differences between layers. The slab's free faces can set its gap. The melt's height is fixed by an assumed volume for each oxide, which the added thickness mostly repeats.", "note": "This is one small glass. Its step scatters from glass to glass by 0.6 to 1.2 V, depending on the layer, so only the mean of many is a prediction. A state's shares are as the DFT code divides it among the atoms, and another division would give other shares.", "zero_of_the_shifts": "The blank only adds HfO₂ to HfO₂, which should shift nothing, yet its vacuum step lies 0.26 ± 0.05 V from that of the stack with no layer, for an unknown cause. So the zero of these shifts is unsure by about that much, and those from the blank were mostly more negative than the measured ones. This layer's mean shift is negative from the blank and positive from the stack with no layer, so the calculation doesn't show which way it moves a threshold.", "threshold_shift_of_all_cells_V": {"mean": -0.15, "standard_error": 0.065, "cells": 123, "mean_from_the_stack_with_no_layer": 0.126}, "r2SCAN": {"vacuum_step_hafnia_less_silica_eV": -1.405, "slab_gap_eV": 2.79, "highest_filled_state_shares": {"O": 0.95, "Si": 0.01, "Hf": 0.0, "Ti": 0.04, "Sn": 0.0}, "lowest_empty_state_shares": {"O": 0.51, "Si": 0.02, "Hf": 0.01, "Ti": 0.14, "Sn": 0.32}, "threshold_shift_V": -0.417, "largest_force_left_eV_per_angstrom": 2.091, "dopants": {"Sn": {"effective_coordination_number": 4.44, "oxygen_bond_angstrom": 1.997, "share_of_its_oxygens_on_Si": 0.78, "share_of_its_oxygens_on_Hf": 0.22}, "Ti": {"effective_coordination_number": 4.2, "oxygen_bond_angstrom": 1.856, "share_of_its_oxygens_on_Si": 0.62, "share_of_its_oxygens_on_Hf": 0.25}}, "Si_O_Si_bridges": 37, "oxygens_on_one_Si": 22, "O_O_bonds": 0}, "structure_from_the_learned_potentials": {"cell_angstrom": [10.5, 10.5, 29.0], "elements": "O O Si O O O O O O Si Si Si Si O O Si O Si O O O Si Si O O Si O O Si O O O O Si O Si Si O O Si O O O O O O O O Si O O O Si O O O O Si Si Si Si O Si Si O O O O O Si O O Hf O O Hf O Hf Hf O O O Hf Hf O O Hf O Hf O Hf O O O Hf O Hf O O O O O Hf O O O O O O O O O O O O O O O O Hf O O Hf Hf O O O Hf O O Hf Hf O O O Hf O O Hf Hf O Hf Hf Hf Ti Sn O Ti O O O O O O O O Ti O Sn O O O Ti Ti O O O Ti", "tags": "110010010100100011101110111010101001111001101001011001010110000100111010212121212121211122222212111112212222111211112111111211222211222212212122111111111111111111111111", "positions_angstrom": [[9.588, 2.478, 12.637], [4.2, 8.331, 9.872], [0.344, 5.976, 6.192], [9.718, 9.804, 5.38], [2.845, 2.46, 9.101], [4.152, 6.838, 7.878], [7.251, 0.693, 5.264], [8.608, 3.979, 10.788], [0.529, 8.757, 7.499], [8.47, 10.376, 10.434], [0.458, 9.596, 8.871], [3.5, 6.407, 6.451], [4.942, 5.343, 11.6], [6.832, 5.11, 6.742], [0.654, 3.058, 7.923], [5.507, 4.121, 6.61], [7.015, 10.224, 9.732], [10.451, 6.578, 11.988], [7.823, 5.731, 9.021], [6.113, 8.684, 7.884], [1.614, 8.999, 9.855], [4.29, 3.196, 9.482], [7.965, 5.462, 10.592], [4.323, 5.068, 5.995], [8.336, 9.93, 11.951], [5.938, 10.002, 13.778], [2.703, 0.294, 14.233], [5.189, 3.599, 8.118], [1.235, 2.105, 9.059], [5.562, 2.706, 5.738], [6.477, 5.801, 11.117], [8.28, 10.356, 7.468], [8.803, 1.449, 10.31], [6.818, 10.139, 8.151], [4.544, 0.043, 5.348], [9.992, 2.355, 14.185], [2.284, 10.315, 12.728], [2.601, 8.717, 12.547], [9.557, 9.439, 9.678], [5.759, 1.071, 5.901], [3.595, 9.379, 7.499], [3.958, 6.577, 12.032], [4.978, 2.177, 10.576], [9.48, 6.137, 7.121], [0.731, 0.123, 12.467], [8.721, 3.647, 7.472], [3.735, 7.748, 5.489], [10.348, 7.952, 12.884], [0.486, 8.895, 5.865], [0.554, 2.637, 10.444], [9.054, 6.486, 11.179], [1.92, 6.02, 6.669], [4.563, 8.34, 8.303], [5.731, 0.608, 12.586], [1.916, 9.595, 5.42], [4.181, 4.571, 10.355], [0.292, 7.362, 5.295], [4.753, 4.083, 16.671], [4.49, 1.483, 11.98], [8.717, 0.44, 5.996], [3.476, 9.358, 5.87], [0.119, 4.393, 5.713], [10.071, 3.192, 6.707], [9.532, 2.671, 11.048], [9.642, 1.796, 5.995], [0.574, 0.648, 8.495], [4.695, 2.914, 17.834], [3.579, 3.867, 15.615], [5.296, 0.208, 15.116], [8.234, 5.179, 7.609], [7.449, 9.66, 14.309], [5.866, 0.78, 7.498], [6.643, 5.885, 22.209], [8.346, 5.791, 18.234], [4.895, 6.998, 21.918], [6.661, 6.994, 18.435], [6.642, 4.512, 23.681], [4.993, 4.125, 19.631], [1.396, 3.221, 23.309], [5.147, 8.639, 13.506], [3.145, 4.512, 23.68], [6.598, 0.274, 20.012], [8.395, 8.471, 23.305], [3.098, 1.612, 18.395], [1.397, 9.726, 21.722], [3.219, 5.663, 20.048], [8.407, 4.234, 19.595], [10.142, 3.086, 20.008], [3.143, 5.885, 22.206], [3.144, 9.762, 23.681], [10.144, 0.638, 22.205], [10.144, 4.514, 23.682], [3.145, 2.071, 23.736], [6.645, 7.321, 23.734], [1.28, 9.368, 19.585], [1.396, 4.476, 21.725], [10.327, 6.683, 18.168], [10.242, 5.603, 20.019], [4.788, 5.361, 17.79], [1.374, 0.33, 18.272], [7.738, 8.557, 17.528], [8.393, 4.476, 21.726], [8.395, 3.221, 23.308], [10.084, 0.352, 20.145], [10.145, 2.073, 23.733], [3.144, 7.32, 23.731], [4.895, 1.75, 21.918], [10.145, 7.324, 23.733], [10.126, 6.366, 16.242], [3.529, 8.559, 15.739], [1.455, 8.012, 18.022], [8.393, 9.726, 21.721], [8.799, 3.027, 17.87], [6.72, 3.199, 19.698], [4.338, 10.482, 17.838], [3.262, 0.401, 20.106], [8.394, 7.0, 21.917], [1.54, 5.522, 18.113], [4.893, 7.911, 18.18], [8.379, 9.911, 16.115], [3.095, 8.364, 19.875], [6.479, 5.685, 20.039], [10.283, 1.678, 18.562], [6.644, 0.635, 22.208], [8.977, 3.306, 15.038], [3.217, 3.096, 19.9], [10.144, 9.764, 23.674], [1.396, 8.471, 23.305], [4.894, 9.723, 21.724], [1.396, 1.752, 21.918], [8.292, 9.65, 19.514], [1.454, 4.216, 19.64], [4.895, 4.474, 21.723], [6.645, 2.071, 23.734], [6.645, 9.762, 23.68], [4.895, 8.469, 23.307], [1.398, 2.826, 18.136], [8.394, 1.752, 21.917], [3.144, 0.635, 22.209], [3.124, 6.92, 18.426], [1.394, 7.001, 21.916], [4.888, 9.538, 19.574], [10.144, 5.886, 22.209], [4.895, 3.22, 23.307], [3.797, 10.279, 15.947], [6.576, 5.524, 14.173], [4.798, 6.289, 14.925], [2.687, 7.861, 10.903], [3.212, 0.534, 11.601], [9.639, 0.831, 14.707], [3.829, 2.42, 13.158], [1.275, 6.598, 11.064], [7.389, 1.257, 16.201], [9.036, 0.215, 17.878], [1.044, 2.728, 14.443], [5.365, 4.483, 12.903], [7.774, 2.912, 16.318], [6.264, 4.059, 16.008], [9.667, 9.766, 13.356], [1.983, 6.936, 14.583], [9.93, 8.337, 19.459], [9.822, 8.799, 15.182], [2.808, 2.394, 14.69], [0.238, 6.917, 14.632], [2.907, 1.46, 16.324], [10.434, 5.597, 13.295], [6.753, 8.292, 19.897], [3.781, 7.476, 14.123]]}, "structure_after_r2SCAN": {"cell_angstrom": [10.5, 10.5, 29.0], "elements": "O O Si O O O O O O Si Si Si Si O O Si O Si O O O Si Si O O Si O O Si O O O O Si O Si Si O O Si O O O O O O O O Si O O O Si O O O O Si Si Si Si O Si Si O O O O O Si O O Hf O O Hf O Hf Hf O O O Hf Hf O O Hf O Hf O Hf O O O Hf O Hf O O O O O Hf O O O O O O O O O O O O O O O O Hf O O Hf Hf O O O Hf O O Hf Hf O O O Hf O O Hf Hf O Hf Hf Hf Ti Sn O Ti O O O O O O O O Ti O Sn O O O Ti Ti O O O Ti", "tags": "110010010100100011101110111010101001111001101001011001010110000100111010212121212121211122222212111112212222111211112111111211222211222212212122111111111111111111111111", "positions_angstrom": [[9.674, 2.478, 12.639], [4.224, 8.276, 9.891], [0.344, 5.976, 6.192], [9.718, 9.804, 5.38], [2.85, 2.488, 9.107], [4.152, 6.838, 7.878], [7.251, 0.693, 5.264], [8.658, 3.976, 10.808], [0.529, 8.757, 7.499], [8.481, 10.358, 10.451], [0.458, 9.596, 8.871], [3.5, 6.407, 6.451], [5.076, 5.389, 11.463], [6.832, 5.11, 6.742], [0.654, 3.058, 7.923], [5.507, 4.121, 6.61], [7.032, 10.214, 9.737], [10.566, 6.586, 11.994], [7.837, 5.712, 9.034], [6.113, 8.684, 7.884], [1.638, 9.022, 9.858], [4.286, 3.238, 9.448], [8.082, 5.472, 10.591], [4.323, 5.068, 5.995], [8.37, 9.902, 11.975], [6.044, 10.199, 13.784], [2.703, 0.346, 14.2], [5.189, 3.599, 8.118], [1.24, 2.107, 9.046], [5.562, 2.706, 5.738], [6.616, 5.852, 11.174], [8.28, 10.356, 7.468], [8.818, 1.432, 10.347], [6.818, 10.139, 8.151], [4.544, 0.043, 5.348], [10.064, 2.368, 14.182], [2.348, 10.353, 12.675], [2.683, 8.74, 12.538], [9.578, 9.424, 9.697], [5.759, 1.071, 5.901], [3.595, 9.379, 7.499], [4.191, 6.491, 12.247], [4.997, 2.261, 10.551], [9.48, 6.137, 7.121], [0.803, 0.131, 12.376], [8.721, 3.647, 7.472], [3.735, 7.748, 5.489], [10.5, 7.993, 12.82], [0.486, 8.895, 5.865], [0.583, 2.629, 10.445], [9.212, 6.474, 11.126], [1.92, 6.02, 6.669], [4.563, 8.34, 8.303], [5.874, 0.842, 12.61], [1.916, 9.595, 5.42], [4.237, 4.681, 10.26], [0.292, 7.362, 5.295], [4.881, 3.866, 16.863], [4.561, 1.548, 11.947], [8.717, 0.44, 5.996], [3.476, 9.358, 5.87], [0.119, 4.393, 5.713], [10.071, 3.192, 6.707], [9.568, 2.657, 11.05], [9.642, 1.796, 5.995], [0.574, 0.648, 8.495], [4.929, 2.655, 17.878], [4.02, 3.804, 15.467], [5.341, 0.427, 15.092], [8.234, 5.179, 7.609], [7.5, 9.784, 14.379], [5.866, 0.78, 7.498], [6.842, 5.815, 22.269], [8.562, 5.735, 18.251], [5.093, 6.928, 21.978], [6.913, 6.977, 18.5], [6.841, 4.442, 23.741], [5.213, 4.023, 19.755], [1.594, 3.151, 23.369], [5.182, 8.907, 13.388], [3.344, 4.442, 23.74], [6.774, 0.202, 20.04], [8.593, 8.401, 23.365], [3.241, 1.515, 18.512], [1.596, 9.656, 21.782], [3.393, 5.57, 20.139], [8.604, 4.195, 19.655], [10.319, 3.022, 20.068], [3.342, 5.815, 22.266], [3.342, 9.692, 23.741], [10.343, 0.568, 22.265], [10.343, 4.444, 23.742], [3.343, 2.001, 23.795], [6.843, 7.251, 23.794], [1.461, 9.28, 19.653], [1.594, 4.406, 21.785], [10.539, 6.625, 18.204], [10.436, 5.545, 20.056], [4.787, 5.149, 17.869], [1.566, 0.244, 18.332], [7.882, 8.536, 17.51], [8.591, 4.406, 21.786], [8.593, 3.151, 23.368], [10.276, 0.274, 20.189], [10.343, 2.003, 23.793], [3.342, 7.25, 23.791], [5.093, 1.68, 21.978], [10.343, 7.254, 23.793], [10.374, 6.402, 16.234], [3.675, 8.652, 15.594], [1.677, 7.942, 18.085], [8.591, 9.656, 21.781], [9.069, 3.01, 17.888], [6.939, 3.118, 19.642], [4.485, 10.367, 17.863], [3.479, 0.317, 20.156], [8.592, 6.93, 21.977], [1.731, 5.445, 18.169], [5.1, 7.774, 18.249], [8.529, 9.897, 16.154], [3.296, 8.292, 19.954], [6.671, 5.6, 20.066], [10.475, 1.62, 18.634], [6.842, 0.565, 22.268], [9.072, 3.334, 15.032], [3.419, 3.014, 19.937], [10.342, 9.694, 23.734], [1.594, 8.401, 23.365], [5.092, 9.653, 21.784], [1.594, 1.682, 21.978], [8.486, 9.636, 19.583], [1.639, 4.154, 19.715], [5.094, 4.404, 21.783], [6.844, 2.001, 23.794], [6.844, 9.692, 23.74], [5.093, 8.399, 23.367], [1.595, 2.753, 18.21], [8.593, 1.682, 21.977], [3.342, 0.565, 22.269], [3.312, 6.824, 18.558], [1.592, 6.931, 21.976], [5.097, 9.443, 19.657], [10.342, 5.816, 22.269], [5.094, 3.15, 23.367], [3.973, 10.33, 16.058], [5.343, 4.776, 14.332], [5.102, 6.593, 15.057], [2.661, 7.913, 10.84], [3.361, 0.502, 11.585], [9.785, 0.836, 14.687], [3.777, 2.446, 13.096], [1.419, 6.558, 11.081], [7.581, 1.285, 16.265], [9.222, 0.186, 17.902], [1.124, 2.763, 14.463], [5.49, 4.132, 12.547], [7.998, 2.922, 16.416], [6.374, 4.039, 16.049], [9.754, 9.781, 13.327], [2.18, 6.974, 14.469], [10.104, 8.277, 19.45], [9.934, 8.796, 15.125], [2.825, 2.227, 14.645], [0.401, 6.966, 14.627], [3.033, 1.48, 16.352], [10.535, 5.641, 13.321], [7.005, 8.226, 19.956], [3.839, 7.738, 13.97]]}, "run_times": ["melt and quench of 2 cells with the learned potential PET-MAD, 64 runs (168 atoms): 2,200 to 5,316 s each on 4 vCPUs (AMD EPYC, Intel Xeon).", "r²SCAN relaxation, 128 runs (168 atoms): 105 to 1,274 s each on 16 vCPUs (AMD EPYC, Intel Xeon).", "HSE06 single point, 4 runs (168 atoms): 670 to 1,073 s each on 16 vCPUs (AMD EPYC, Intel Xeon)."]}